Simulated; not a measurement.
{"formula": "NaGe2VO6", "space_group": "C2/c", "property": "Bader charges", "method": {"name": "r²SCAN+U (U = 1 eV on V), with Bader's analysis of the density", "program": "our DFT code", "known_error": "In our tests on over 100 crystals, our DFT code's and VASP's mean charges of an element differed by 0.01 e in the median, and by about 0.3 e at most, in perchlorates, where our DFT code's match a calculation with all the electrons."}, "notes": ["A Bader charge is not an oxidation state: in a salt it's usually smaller, and in an alloy it also counts how the atoms share the space.", "Our own script averages the atoms' charges, and gives any maximum of the density on a bond between two like atoms of a non-metal or metalloid to those atoms.", "The remaining notes are on the crystal's structure and ground state.", "In our tests on oxides, the gap in r²SCAN with a U missed measured ones by 0.5 eV on average, and was about as often too wide as too narrow.", "r²SCAN+U can choose the wrong magnetic order, or give one to a crystal that really has none."], "values": {"mean_charges_e": {"Na": 0.89, "Ge": 2.49, "V": 2.01, "O": -1.31}, "mean_basin_volumes_Å3": {"Na": 8.0, "Ge": 7.6, "V": 8.1, "O": 14.1}}, "structure": {"cell": {"a": 9.982, "b": 8.795, "c": 5.477, "beta": 105.53}, "sites": [["Na", "4e", 0, 0.1911, 0.25], ["Ge", "8f", 0.2119, 0.0965, 0.7672], ["V", "4e", 0, 0.5914, 0.25], ["O", "8f", 0.1069, 0.4147, 0.1357], ["O", "8f", 0.1352, 0.2704, 0.6731], ["O", "8f", 0.1403, 0.0231, 1.004]], "relaxed_in": "r²SCAN+U (U = 1 eV on V)", "starting_structure": "a measured one from the Crystallography Open Database"}, "ground_state": {"method": "r²SCAN+U", "program": "our DFT code", "energy_above_hull_meV_per_atom": 0, "magnetic_order": "antiferromagnetic"}, "run_times": {"this_property": ["Our DFT code, r²SCAN+U single point with Bader charges (20 atoms, 180 k-points, spin-polarised): 49 s on 16 vCPUs (AMD EPYC)."]}}